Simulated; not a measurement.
{"formula": "BaAl4Se7", "space_group": "Pc", "property": "relaxed structure and ground state", "method": {"name": "revPBE", "program": "dft", "in_general": "The crystal is relaxed with density functional theory in a plane-wave PAW code, using revPBE, a GGA functional, with spin. DFT starts from a learned potential's guess (PET-MAD or PET-OMat) where that lies near the starting structure, and from the starting structure too where the guess goes far. A few collinear magnetic orders are tried wherever a moment survives, and the relaxation keeps the starting symmetry unless such an order lowers it. All this is at 0 K, for perfectly ordered crystals, without zero-point energy, spin–orbit coupling, a Hubbard U or long-range dispersion forces."}, "structure": {"cell": {"a": 7.813, "b": 6.739, "c": 15.23, "beta": 120.74}, "sites": [["Ba", "2a", 0, 0.1256, 0], ["Al", "2a", 0.0744, 0.3723, 0.3206], ["Al", "2a", 0.3342, 0.1103, 0.8287], ["Al", "2a", 0.549, 0.3633, 0.3018], ["Al", "2a", 0.5634, 0.4593, 0.0402], ["Se", "2a", 0.0156, 0.0245, 0.2854], ["Se", "2a", 0.2346, 0.4411, 0.4989], ["Se", "2a", 0.2398, 0.4468, 0.7436], ["Se", "2a", 0.4542, 0.0403, 0.227], ["Se", "2a", 0.5749, 0.1134, 0.0078], ["Se", "2a", 0.7378, 0.4731, 0.7305], ["Se", "2a", 0.7675, 0.3795, 0.483]], "relaxed_in": "revPBE", "starting_structure": "a measured one from the Crystallography Open Database", "before_relaxation": {"space_group": "Pc", "cell": {"a": 7.556, "b": 6.452, "c": 14.574, "beta": 121.23}, "sites": [["Ba", "2a", 0, 0.1407, 0], ["Al", "2a", 0.0733, 0.3463, 0.3164], ["Al", "2a", 0.3305, 0.1349, 0.8208], ["Al", "2a", 0.5577, 0.3379, 0.304], ["Al", "2a", 0.5623, 0.4901, 0.0431], ["Se", "2a", 0.0007, 0.0005, 0.2641], ["Se", "2a", 0.236, 0.3924, 0.5004], ["Se", "2a", 0.2373, 0.4784, 0.7371], ["Se", "2a", 0.472, 0.0114, 0.2268], ["Se", "2a", 0.5533, 0.1367, 0.0043], ["Se", "2a", 0.7458, 0.474, 0.7389], ["Se", "2a", 0.775, 0.353, 0.4914]]}}, "values": {"volume_Å3_per_atom": 28.72, "density_g_per_cm3": 3.85, "formation_energy_eV_per_atom": -1.073, "band_gap_eV": 2.41, "least_direct_gap_eV": 2.41, "magnetic_order": "none"}, "measured": ["Measured at 93 K: a = 7.556 Å, b = 6.452 Å, c = 14.574 Å and β = 121.23° (Mei et al., Dalton Transactions, 2011; COD 7015593). The relaxed volume is 13.4% larger. In the measured cell, the relaxed fractional coordinates put the farthest atom 0.32 Å from its measured place."], "notes_on_the_results": {"notes": ["Relaxed BaAl₄Se₇: space group Pc, 24 atoms in the primitive cell, 28.72 Å³ per atom, 3.85 g/cm³", "Neighbours: Ba has 12 Se at 3.38 to 4.43 Å [distorted BaSe₁₂ anticuboctahedron; 1 more Se at 5.00 Å]. Al1, Al2, Al3 and Al4 have 4 Se at 2.38 to 2.54 Å [AlSe₄ tetrahedron, angles 97 to 126°]. Se1, Se4 and Se5 have 2 Al at 2.39 to 2.41 Å (99 to 105° apart) and 1 Ba at 3.38 to 3.51 Å. Se2 has 2 Al at 2.38 and 2.41 Å (103° apart) and 2 Ba at 3.45 and 4.24 Å. Se3 has 3 Al (1 at 2.46, 1 at 2.47 and 1 at 2.53 Å). Se6 has 3 Al (2 at 2.49 and 1 at 2.54 Å) and 1 Ba at 4.23 Å. Se7 has 2 Al at 2.39 and 2.43 Å (103° apart) and 2 Ba at 3.74 and 3.80 Å. The shortest Al–Al distance is 3.64 Å.", "Formation energy: −1.073 eV per atom, from bcc Ba (space group Im-3m), fcc Al (space group Fm-3m) and trigonal Se (space group P3_121).", "Magnetism: no moments survive from a start with parallel spins.", "Band gap (revPBE): 2.41 eV, direct, at Γ."]}, "run_times": {"this_calculation": ["The learned potential PET-MAD, first guess at the structure, which DFT may not use (24 atoms): 9 s on 4 vCPUs (AMD EPYC).", "revPBE single point (24 atoms, 18 k-points, spin-polarised): 29 s on 4 vCPUs (AMD EPYC).", "revPBE single point (24 atoms, 60 k-points): 13 s on 16 vCPUs (AMD EPYC).", "revPBE relaxation (24 atoms, 18 k-points, 7 steps): 18 s on 16 vCPUs (AMD EPYC).", "revPBE single point with band energies, 2 runs (24 atoms, 18 k-points): 12 s (bands at 21 k-points) and 20 s (bands at 42 k-points) on 16 vCPUs (AMD EPYC).", "Together these used 19 vCPU-minutes."]}}